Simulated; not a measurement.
{"formula": "Ba3YU2O9", "space_group": "Cm", "property": "Bader charges", "method": {"name": "r²SCAN+U (U = 1 eV on uranium), with Bader's analysis of the density", "program": "our DFT code", "known_error": "In our tests on over 100 crystals, our DFT code's and VASP's mean charges of an element differed by 0.01 e in the median, and by about 0.3 e at most, in perchlorates, where our DFT code's match a calculation with all the electrons."}, "notes": ["Sites are numbered by element in the order of the structure's list, and are given only where an element's atoms differ by 0.05 e or more.", "A Bader charge is not an oxidation state: in a salt it's usually smaller, and in an alloy it also counts how the atoms share the space.", "Our own script averages the atoms' charges, and gives any maximum of the density on a bond between two like atoms of a non-metal or metalloid to those atoms.", "The values leave out spin–orbit coupling.", "The remaining notes are on the crystal's structure and ground state.", "The ground state's moments on uranium are the spins alone, without the orbital moments that spin–orbit coupling brings. The real moments on uranium, and their order, may be quite different, or they may vanish.", "In our tests on UO₂, CeO₂ and CeF₃, the gap in r²SCAN+U was about 1 to 3 eV too narrow (against the measured gaps in Chen and Kaltsoyannis, J. Phys. Chem. C 126, 11426, 2022; Lukens et al., Chemical Science, 2023; and Itoh et al., Journal of Luminescence, 2009).", "With spin–orbit coupling a gap in r²SCAN+U is usually too narrow, so it needn't be nearer the real one than the gap without.", "r²SCAN+U can choose the wrong magnetic order, or give one to a crystal that really has none.", "With a U, an order of the f orbitals can distort a crystal far more than it really does."], "values": {"mean_charges_e": {"Ba": 1.58, "Y": 2.21, "U": 2.64, "O": -1.36}, "charges_of_unlike_sites_e": {"U1": 2.52, "U2": 2.76, "O1": -1.36, "O2": -1.33, "O3": -1.38, "O4": -1.34, "O5": -1.33, "O6": -1.41}, "mean_basin_volumes_Å3": {"Ba": 24.6, "Y": 12.3, "U": 15.8, "O": 15.2}}, "structure": {"cell": {"a": 10.785, "b": 6.196, "c": 7.629, "beta": 90.73}, "sites": [["Ba", "2a", 0, 0, 0], ["Ba", "2a", 0.3265, 0, 0.3496], ["Ba", "2a", 0.6549, 0, 0.6667], ["Y", "2a", 0.0031, 0, 0.5055], ["U", "2a", 0.3313, 0, 0.8377], ["U", "2a", 0.6631, 0, 0.1733], ["O", "2a", 0.1877, 0, 0.6442], ["O", "2a", 0.476, 0, 0.0537], ["O", "2a", 0.8456, 0, 0.3039], ["O", "4b", 0.1018, 0.2575, 0.346], ["O", "4b", 0.2172, 0.2557, 0.9875], ["O", "4b", 0.4381, 0.2473, 0.6898]], "relaxed_in": "r²SCAN+U (U = 1 eV on uranium)", "starting_structure": "a calculated one from the Alexandria database"}, "ground_state": {"method": "r²SCAN+U", "program": "our DFT code", "energy_above_hull_meV_per_atom": 29, "magnetic_order": "antiferromagnetic"}, "notes_on_the_results": {"notes": ["The remaining notes are on the crystal's structure and ground state.", "The crystal's relaxation began in space group P-3m1 with 15 atoms in the primitive cell, and didn't keep that symmetry."]}, "run_times": {"this_property": ["Our DFT code, r²SCAN+U single point with Bader charges (30 atoms, 72 k-points, spin-polarised): 3.5 min on 16 vCPUs (Intel Xeon)."]}}